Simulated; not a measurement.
{"formula": "K3(B12H12)I", "space_group": "R-3m", "property": "Bader charges", "method": {"name": "r²SCAN, with Bader's analysis of the density", "program": "our DFT code", "known_error": "In our tests on over 100 crystals, our DFT code's and VASP's mean charges of an element differed by 0.01 e in the median, and by about 0.3 e at most, in perchlorates, where our DFT code's match a calculation with all the electrons."}, "notes": ["A Bader charge is not an oxidation state: in a salt it's usually smaller, and in an alloy it also counts how the atoms share the space.", "Our own script averages the atoms' charges, and gives any maximum of the density on a bond between two like atoms of a non-metal or metalloid to those atoms.", "The values leave out spin–orbit coupling.", "The remaining notes are on the crystal's structure and ground state.", "The gap in r²SCAN is typically 20 to 30% too narrow, by our tests.", "With spin–orbit coupling a gap in r²SCAN is usually too narrow, so it needn't be nearer the real one than the gap without."], "values": {"mean_charges_e": {"K": 0.88, "B": 0.5, "H": -0.66, "I": -0.78}, "mean_basin_volumes_Å3": {"K": 22.7, "B": 6.8, "H": 11.1, "I": 51.6}}, "structure": {"cell": {"a": 10.193, "c": 11.193}, "sites": [["K", "9d", 0.5, 0, 0.5], ["B", "18h", 0.0579, 0.9421, 0.3801], ["B", "18h", 0.0939, 0.9061, 0.5285], ["H", "18h", 0.0989, 0.9011, 0.2951], ["H", "18h", 0.1605, 0.8395, 0.55], ["I", "3a", 0, 0, 0]], "relaxed_in": "r²SCAN", "starting_structure": "a measured one from the Crystallography Open Database"}, "ground_state": {"method": "r²SCAN", "program": "our DFT code", "energy_above_hull_meV_per_atom": 6, "magnetic_order": "none"}, "run_times": {"this_property": ["Our DFT code, r²SCAN single point with Bader charges (28 atoms, 128 k-points): 42 s on 4 vCPUs (AMD EPYC)."]}}